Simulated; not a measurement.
{"formula": "Bi2O2(SeO4)", "space_group": "Ccce", "property": "dielectric response", "method": {"name": "r²SCAN perturbation theory, at 0 K", "program": "dft", "known_error": "In our tests of r²SCAN on salts of Pb or Bi, without spin–orbit coupling, the static permittivity was typically 17% from the measured one and up to 68% (12 crystals), and no electronic permittivity under 10 was compared with a measurement."}, "notes": ["The indices and the reflectance, at normal incidence, hold well below the gap and above the vibrations, and the polarisability is by Clausius and Mossotti's relation. A single permittivity is a mean over directions, and the single index and the reflectance follow from the mean electronic permittivity. The principal indices are listed lowest first, and the birefringence is their spread.", "Tensors have x along a and y in the plane of a and b, and a Born tensor is that of the atom at its site's listed position, with a row for each direction of the field. An element's sites are numbered in the structure's order.", "The listed frequencies are harmonic, at Γ and transverse, with each degenerate set given once. Stability away from Γ wasn't calculated.", "The remaining notes are on the crystal's structure and ground state.", "With spin–orbit coupling a gap in r²SCAN is usually too narrow, so it needn't be nearer the real one than the gap without."], "values": {"static_permittivity": 47.0, "electronic_permittivity": 5.1, "ionic_permittivity": 41.9, "refractive_index": 2.26, "principal_refractive_indices": [2.225, 2.271, 2.277], "birefringence": 0.052, "reflectance_below_the_gap": 0.149, "electronic_polarisability_Å3_per_formula_unit": 17.3, "static_permittivity_tensor": [[63.5, 0, 0], [0, 23.4, 0], [0, 0, 54.1]], "electronic_permittivity_tensor": [[5.19, 0, 0], [0, 4.95, 0], [0, 0, 5.16]], "born_charges_e": [{"site": "Bi", "mean": 4.84, "tensor": [[5.18, 0, -0.14], [0, 4.2, 0], [0.35, 0, 5.15]]}, {"site": "Se", "mean": 4.34, "tensor": [[3.91, 0, 0], [0, 5.23, 0], [0, 0, 3.89]]}, {"site": "O1", "mean": -2.91, "tensor": [[-3.31, -0.2, 0], [-0.25, -2.1, 0], [0, 0, -3.32]]}, {"site": "O2", "mean": -2.05, "tensor": [[-1.91, 0.82, -0.19], [0.72, -2.36, 0.71], [-0.19, 0.8, -1.89]]}], "infrared_active_frequencies_cm-1": [62, 72, 76, 94, 97, 109, 158, 162, 198, 224, 235, 297, 382, 384, 397, 463, 779, 779, 859], "permittivity_that_each_adds": [3.66, 6.8, 6.29, 6.78, 5.69, 5.1, 0.0, 0.0, 2.14, 0.04, 2.91, 0.85, 0.17, 0.12, 0.72, 0.08, 0.17, 0.16, 0.22], "other_optical_frequencies_cm-1": [36, 58, 75, 77, 90, 125, 129, 156, 160, 165, 197, 241, 247, 260, 271, 281, 320, 346, 358, 369, 384, 417, 419, 454, 456, 475, 485, 793, 794, 819, 827, 832], "highest_polar_longitudinal_frequency_cm-1": 924}, "structure": {"origin_choice": 2, "cell": {"a": 5.727, "b": 15.22, "c": 5.746}, "sites": [["Bi", "8f", 0, 0.5788, 0.25], ["Se", "4a", 0, 0.25, 0.25], ["O", "8h", 0.25, 0, 0.0115], ["O", "16i", 0.1569, 0.1803, 0.4063]], "relaxed_in": "r²SCAN", "starting_structure": "a guess, made by putting other elements into another crystal's structure, and relaxing or resizing it with learned potentials"}, "ground_state": {"method": "r²SCAN", "program": "dft", "energy_above_hull_meV_per_atom": 8, "magnetic_order": "none"}, "notes_on_the_results": {"notes": ["Of the 41.9 that the ions add to the mean permittivity, 6.80 comes from the vibration at 72 cm⁻¹ (kinetic energy 39% O, 36% Se and 25% Bi), 6.78 from that at 94 cm⁻¹ (92% O) and 6.29 from that at 76 cm⁻¹ (40% O, 35% Se and 25% Bi). The lowest vibration that adds 0.1 or more is at 62 cm⁻¹ (95% Bi), and adds 3.66. The polar vibrations' mean frequency, weighted by what each adds and taken over inverse squares, is 89 cm⁻¹.", "The lowest optical vibration's kinetic energy is 93% Bi, and the highest one's 77% O and 23% Se.", "The structure's symmetry forbids piezoelectricity.", "The remaining notes are on the crystal's structure and ground state.", "Without spin–orbit coupling, a wide gap in r²SCAN of an oxide of Bi is typically within about 10% of the measured edge of absorption."]}, "run_times": {"this_property": ["r²SCAN DFPT Γ-point phonons, permittivity and Born charges with their ground state (18 atoms, 75 k-points, 144-point k-mesh for the field's response in a reduced basis): 9.3 min on 16 vCPUs (Intel Xeon)."]}}